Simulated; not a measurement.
{"formula": "CaRh4Ga2Si", "space_group": "R-3m", "property": "plasma frequency and Fermi velocity", "method": {"name": "r²SCAN", "program": "The DFT code and BoltzTraP2 26.3.1", "known_error": "In our tests on 28 metals, its plasma frequencies missed the measured ones by 13% in the median and were mostly too high, most of all in the magnets Fe and FeSn, at 1.7 and 2.6 times the measured."}, "notes": ["BoltzTraP2 interpolated the bands from 213 irreducible k-points. The sums over the Fermi surface are at 300 K, without spin–orbit coupling. The plasma frequency is Drude's, unscreened. All electrons are taken to have one mean free path λ, which isn't calculated. Correlations that make electrons heavier are left out."], "structure": {"cell": {"a": 4.254, "c": 23.546}, "sites": [["Ca", "3a", 0, 0, 0], ["Rh", "6c", 0, 0, 0.1341], ["Rh", "6c", 0, 0, 0.4023], ["Ga", "6c", 0, 0, 0.2458], ["Si", "3b", 0, 0, 0.5]], "relaxed_in": "r²SCAN", "starting_structure": "a calculated one from the Alexandria database"}, "values": {"plasma_frequency_eV": 4.13, "rms_fermi_velocity_1e5_m_per_s": 5.84, "resistivity_times_mean_free_path_1e-16_ohm_m2": 18.3, "lowest_plasma_frequency_eV": 3.23, "highest_plasma_frequency_eV": 4.52, "resistivity_times_mean_free_path_along_best_axis_1e-16_ohm_m2": 15.3, "resistivity_times_mean_free_path_along_worst_axis_1e-16_ohm_m2": 30.0}, "ground_state": {"method": "r²SCAN", "program": "dft", "energy_above_hull_meV_per_atom": 105, "magnetic_order": "none"}, "notes_on_the_results": {"notes": ["The plasma frequency is 4.52 eV in the ab plane and 3.23 along c, with a root mean square of 4.13. On their own k-mesh, these sums have 0.30 states per eV and atom at the Fermi level.", "The resistivity times λ is 15.3 × 10⁻¹⁶ Ω m² in the ab plane and 30.0 along c, with a harmonic mean of 18.3."]}, "run_times": {"this_property": ["r²SCAN single point with band energies (8 atoms, 400 k-points, bands at 80 k-points): 16 s on 4 vCPUs (AMD EPYC).", "r²SCAN single point with band energies, 2 runs (8 atoms, 400 k-points): 8 s (bands at 213 k-points) and 12 s (bands at 320 k-points) on 16 vCPUs (AMD EPYC).", "BoltzTraP2, band interpolation and Boltzmann transport, 2 runs (8 atoms, 5 bands): 10 s (80 irreducible k-points) and 13 s (213 irreducible k-points) on 4 vCPUs (AMD EPYC).", "Together these used 7.9 vCPU-minutes."]}}